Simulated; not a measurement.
{"formula": "Au14InGe", "space_group": "Amm2", "property": "relaxed structure and formation energy", "method": {"name": "r²SCAN", "program": "dft", "known_error": "On alloys and other crystals with few anions or none in our tests, it missed measured formation enthalpies by 0.05 eV per atom and volumes by 1.5% on average. Its competing phases and elements may have used any of our builds. Put on one zero, their energies agreed within 0.13 meV per atom in nine of ten, but about one magnetic run in fifty ended in another state."}, "notes": ["A learned potential took the relaxation's first steps, and DFT finished it. No distortion of lower symmetry was looked for, except any that an order of spins or orbitals brings, so the crystal may be unstable against one.", "The values with spin–orbit coupling rest on a further run, with no atom moved. All the others leave it out.", "The hull is built from a list of measured and predicted phases of these elements, in the same method. Most of those were relaxed by a learned potential and then loosely by DFT, which in a few left the potential's cell as it was.", "In our tests the cohesive energies of 22 transition metals missed by 0.4 eV per atom on average, and a compound carries its elements' errors in proportion.", "The states at the Fermi level are averaged over about 0.1 eV.", "A label such as Au1 counts that element's sites, in the structure's order.", "The formation energy is relative to fcc Au, tetragonal In and diamond Ge.", "Our list of phases has no other structure of this formula, so none was compared."], "structure": {"cell": {"a": 9.565, "b": 5.932, "c": 10.052}, "sites": [["Au", "2a", 0, 0, 0], ["Au", "2a", 0, 0, 0.5003], ["Au", "4c", 0.2499, 0, 0.1677], ["Au", "4c", 0.2494, 0, 0.6684], ["Au", "4d", 0, 0.2505, 0.7494], ["Au", "4e", 0.5, 0.2493, 0.2496], ["Au", "8f", 0.2496, 0.2484, 0.4184], ["In", "2b", 0.5, 0, 0.9981], ["Ge", "2b", 0.5, 0, 0.499]], "relaxed_in": "r²SCAN", "before_relaxation": {"source": "a calculated one from the Alexandria database", "space_group": "Amm2", "cell": {"a": 9.531, "b": 6.06, "c": 10.209}, "sites": [["Au", "2a", 0, 0, 0], ["Au", "2a", 0, 0, 0.5003], ["Au", "4c", 0.2492, 0, 0.1692], ["Au", "4c", 0.2507, 0, 0.6695], ["Au", "4d", 0, 0.2494, 0.7489], ["Au", "4e", 0.5, 0.2485, 0.2513], ["Au", "8f", 0.2496, 0.2482, 0.4192], ["In", "2b", 0.5, 0, 0.9992], ["Ge", "2b", 0.5, 0, 0.5015]]}}, "values": {"formation_energy_eV_per_atom": 0.014, "energy_above_hull_meV_per_atom": 50, "cohesive_energy_eV_per_atom": 3.37, "band_gap_eV": 0.0, "states_at_fermi_level_per_eV_per_atom": 0.25, "unenhanced_sommerfeld_coefficient_mJ_per_K2_per_mol_of_atoms": 0.59, "density_g_per_cm3": 17.15, "volume_Å3_per_atom": 17.82, "magnetic_order": "none", "formation_energy_with_spin_orbit_eV_per_atom": 0.017, "band_gap_with_spin_orbit_eV": 0.0, "states_at_fermi_level_with_spin_orbit_per_eV_per_atom": 0.27, "dimensions_of_bonding": 3, "is_polar": true, "nearest_neighbours_Å": {"Au–Au": 2.91, "Au–Ge": 2.91, "Au–In": 2.91}, "neighbours": {"Au1, Au2 and Au5": "12 Au at 2.91 to 2.97 Å [anticuboctahedron]", "Au3": "11 Au (5 at 2.92, 4 at 2.93 and 2 at 2.97 Å) and 1 In at 2.94 Å [anticuboctahedron]", "Au4": "11 Au at 2.91 to 2.97 Å and 1 Ge at 2.94 Å [anticuboctahedron]", "Au6": "2 In at 2.91 and 2.93 Å, 2 Ge at 2.91 and 2.92 Å and 8 Au at 2.93 to 2.97 Å [anticuboctahedron]", "Au7": "10 Au at 2.91 to 2.98 Å, 1 Ge at 2.93 Å and 1 In at 2.93 Å [anticuboctahedron]", "In": "10 Au (2 at 2.91, 6 at 2.93 and 2 at 2.94 Å) and 2 Ge at 2.97 Å [anticuboctahedron]", "Ge": "10 Au at 2.91 to 2.94 Å and 2 In at 2.97 Å [anticuboctahedron]"}, "lowest_mixture_of_other_formulas": [{"formula": "Au", "share_of_atoms": 0.562}, {"formula": "Au5In", "space_group": "R32", "share_of_atoms": 0.375, "formation_energy_eV_per_atom": -0.095, "structure_is_from": "Alexandria"}, {"formula": "Ge", "share_of_atoms": 0.062}], "energy_above_that_mixture_meV_per_atom": 50}, "notes_on_the_results": {"notes": ["No lower state came from starting with parallel spins."]}, "run_times": {"relaxation_and_ground_state": ["The learned potential PET-MAD, first guess at the structure, which DFT may not use (16 atoms): 13 s on 4 vCPUs (AMD EPYC).", "r²SCAN single point, 2 runs (16 atoms): 40 s (120 k-points, light settings) and 53 s (32 k-points, spin-polarised) on 4 vCPUs (Intel Xeon).", "r²SCAN single point, 3 runs (16 atoms): from 22 s (120 k-points, spin-polarised, light settings) to 73 s (864 k-points) on 16 vCPUs (Intel Xeon), summing to 2.0 min.", "r²SCAN relaxation, 2 runs (16 atoms, 6 steps): 33 s (144 k-points) and 2.2 min (864 k-points) on 16 vCPUs (Intel Xeon).", "r²SCAN single point with band energies (16 atoms, 180 k-points, bands at 178 k-points): 83 s on 16 vCPUs (Intel Xeon).", "r²SCAN single point with density of states (16 atoms, 75 k-points, 600-point k-mesh for the density of states): 34 s on 16 vCPUs (Intel Xeon).", "r²SCAN+SOC single point with density of states (16 atoms, 75 k-points, 600-point k-mesh for the density of states): 2.3 min on 16 vCPUs (Intel Xeon).", "Together these used 2.5 vCPU-hours."]}}